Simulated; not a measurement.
{"reaction": "Ir(thd)(C2H4)2 → Ir(C2H4)2 + thd", "what": "Loss of thd from bis(ethylene)(2,2,6,6-tetramethyl-3,5-heptanedionato)iridium as a radical, in the gas", "ligands": {"thd": "2,2,6,6-tetramethyl-3,5-heptanedionato", "C2H4": "ethylene"}, "about": "Each species is calculated as one uncharged molecule in vacuum, in its lowest form found, whatever its form in a real solid, liquid or vapour. Molecules are chosen to fill series, and some have never been made.", "series": ["Loss of X from Ir(C2H4)2X as a radical, in the gas"], "method": {"program": "The DFT code, in Gaussian basis sets, with all electrons and scalar relativity (X2C).", "structures": "Shapes, conformers and spins were searched with the learned potential OrbMol-v2. The lowest few of each spin were then relaxed in PBE0-D3(BJ), which also gave the harmonic vibrations. That used x2c-TZVPPall on C and H, and the energies' basis on other atoms.", "energies": "Single points on those structures, each with a search for lower electronic states, in x2c-TZVPPall (quadruple zeta from K on) with added diffuse functions, and with no counterpoise correction. Open shells are unrestricted, and so is a singlet where that lowers it. Each species has the spin that is lowest in ωB97M-V, which is the main method. ωB97M(2) is a double hybrid. Its second-order term can fail badly for a partly filled d shell, above all in the first row.", "thermal_terms": "An ideal gas at 1 bar, of rigid rotors with PBE0-D3(BJ)'s unscaled harmonic vibrations. The entropy of modes under about 100 cm⁻¹ is damped by Grimme's formula. Only one conformer counts, so entropies and free energies of floppy molecules are rough. All the methods share these terms, and the spin–orbit shift.", "charges_and_bond_orders": "Intrinsic charges and spin populations come from the DFT code's own form of intrinsic atomic orbitals, and bond orders are Wiberg–Mayer indices in similar orbitals.", "spin_orbit_coupling": "Its shift is that of self-consistent two-component PBE0, in a triple-zeta basis with spin–orbit core potentials on heavy atoms. A light degenerate radical has its first-order lowering instead, and a free F, Cl or Br atom has its hydride's shift plus that lowering (an atom's from the DFT code's built-in PBE atom)."}, "check_against_measurements": "This reaction counts as unchecked, as the check had too few cases like it. On 30 measured transition metals' bond enthalpies (nearly all to F, Cl or methyl, and none of them to Zr or Hf), ωB97M-V is off by a mean of 18 kJ/mol (4.8%), and passes the marks that were set beforehand.", "check_of_the_search": "Of 139 random reactions that were searched again, with 2.5 times the effort and other random starts, 0 of 263 species and 2 of 32 saddles came out over 4 kJ/mol lower. The largest fall in a barrier was 41 kJ/mol (13%). The reaction enthalpies moved by a mean of 0.1 kJ/mol (0.04%). That leaves out 1 whose repeat hadn't ended.", "products_less_reactants": {"enthalpy_at_298_K_kJ_per_mol": {"ωB97M-V": 369.4, "PBE0-D3(BJ)": 371.3, "r²SCAN-D4": 377.1, "ωB97M(2)": 407.2}, "agreement": "The 4 values agree on its sign. They span 38 kJ/mol, or 10% of ωB97M-V's.", "its_parts_kJ_per_mol": {"ωB97M-V electronic energy": 411.4, "spin–orbit shift": -25.1, "PBE0-D3(BJ) zero-point energy": -20.9, "heating to 298 K": 4.0}, "PBE0-D3(BJ)_entropy_at_298_K_J_per_mol_K": 239, "ωB97M-V_Gibbs_energy_at_1_bar_kJ_per_mol": {"298 K": 298, "500 K": 248, "700 K": 198}, "D3(BJ)_dispersion's_part_of_PBE0's_value_kJ_per_mol": 26.3}, "the_broken_bond_in_PBE0-D3(BJ)": {"ligand": "thd", "binds": "by 2 of its 2 possible donor atoms", "distances_Å": {"Ir–O": [2.026, 2.027]}, "sum_of_those_bonds'_orders": 0.75, "ligand's_intrinsic_charge_e": -0.45, "ligand's_Bader_charge_e": -0.59, "electronic_energy_to_part_the_unrelaxed_fragments_kJ_per_mol": 572, "their_relaxation_afterwards_kJ_per_mol": {"the rest": -108, "the ligand": -51}}, "ceilings_on_the_rate": {"method": "A rough ceiling, as no path was searched: the equilibrium constant, times the rate at which the two products would rejoin if every collision of hard spheres 5 Å across did so, and at most kT/h. A barrier to rejoining, a change of spin or the need to line up makes the real rate lower, perhaps by powers of ten. It's the forward rate alone, in the high-pressure limit, so a small molecule at a reactor's pressure can be far slower, and a surface far faster. The rates aren't checked against measurements, and an error of 10 kJ/mol changes one 8-fold at 300 °C. The methods share their entropies, whose error can be tenfold too, and isn't in the spread.", "200 °C": {"log10_of_the_rate_per_s": {"ωB97M-V": -18.6, "PBE0-D3(BJ)": -18.8, "r²SCAN-D4": -19.4, "ωB97M(2)": -22.7}, "spread_across_methods_in_powers_of_ten": 4.2, "in_ωB97M-V": {"set_by": "the products' parting", "ΔH_kJ_per_mol": 370, "log10_of_the_prefactor_of_exp(−ΔH/RT)_per_s": 22.2}}, "300 °C": {"log10_of_the_rate_per_s": {"ωB97M-V": -11.4, "PBE0-D3(BJ)": -11.6, "r²SCAN-D4": -12.1, "ωB97M(2)": -14.9}, "spread_across_methods_in_powers_of_ten": 3.4, "in_ωB97M-V": {"set_by": "the products' parting", "ΔH_kJ_per_mol": 369, "log10_of_the_prefactor_of_exp(−ΔH/RT)_per_s": 22.2}}, "400 °C": {"log10_of_the_rate_per_s": {"ωB97M-V": -6.4, "PBE0-D3(BJ)": -6.6, "r²SCAN-D4": -7.0, "ωB97M(2)": -9.4}, "spread_across_methods_in_powers_of_ten": 2.9, "in_ωB97M-V": {"set_by": "the products' parting", "ΔH_kJ_per_mol": 368, "log10_of_the_prefactor_of_exp(−ΔH/RT)_per_s": 22.2}}}, "species": [{"species": "Ir(thd)(C2H4)2", "name": "bis(ethylene)(2,2,6,6-tetramethyl-3,5-heptanedionato)iridium", "formula": "C15H27IrO2", "spin": "singlet", "spins_tried": ["singlet", "triplet"], "starts_relaxed": {"by the learned potential": 62, "by DFT, until clearly higher": 4}, "in_PBE0-D3(BJ)": {"bonds_to_the_centre": [{"ligand": "thd", "count": 1, "binds": "by 2 of its 2 possible donor atoms", "distances_Å": {"Ir–O": [2.026, 2.027]}, "sum_of_those_bonds'_orders": 0.75, "ligand's_intrinsic_charge_e": -0.45}, {"ligand": "C2H4", "count": 2, "binds": "by 2 of its 2 possible donor atoms", "distances_Å": {"Ir–C": [2.089, 2.09]}, "sum_of_those_bonds'_orders": 1.25, "ligand's_intrinsic_charge_e": -0.16}], "angles_degrees": {"C2H4–Ir–C2H4": [97], "C2H4–Ir–O": [86, 177], "O–Ir–O": [91]}, "centre's_charge_e": {"intrinsic": 0.78, "Bader": 0.82}, "dipole_moment_D": 2.69, "highest_filled_level_eV": -5.7, "orbital_gap_eV": 4.3, "zero_point_energy_kJ_per_mol": 1032.3, "entropy_at_298_K_J_per_mol_K": 622, "strongest_harmonic_infrared_bands_[cm⁻¹,km/mol]": [[1454, 128], [1575, 498], [1617, 478], [3048, 142], [3124, 187]], "atoms_Å": "Ir 0.000 0.000 0.000; C -0.506 -4.325 -1.811; C -1.824 -3.577 -1.595; C -2.774 -3.896 -2.742; C -2.457 -4.028 -0.275; C -1.497 -2.092 -1.462; O -0.688 -1.836 -0.515; C -2.063 -1.149 -2.321; C -1.848 0.229 -2.298; C -2.536 1.152 -3.301; C -3.455 0.425 -4.272; C -3.351 2.175 -2.504; C -1.438 1.874 -4.088; O -1.092 0.846 -1.483; H -0.031 -4.022 -2.747; H -0.696 -5.400 -1.860; H 0.188 -4.130 -0.995; H -2.358 -3.604 -3.708; H -3.742 -3.406 -2.618; H -2.951 -4.972 -2.771; H -1.789 -3.829 0.562; H -2.662 -5.100 -0.312; H -3.401 -3.508 -0.095; H -2.732 -1.522 -3.075; H -4.266 -0.093 -3.756; H -2.913 -0.300 -4.883; H -3.907 1.153 -4.949; H -2.713 2.723 -1.813; H -4.141 1.686 -1.930; H -3.818 2.886 -3.188; H -0.775 2.418 -3.417; H -1.890 2.583 -4.785; H -0.839 1.166 -4.665; C 1.565 -0.993 0.965; C 0.484 -0.838 1.852; H 1.731 -1.951 0.481; H 2.461 -0.393 1.083; H 0.539 -0.117 2.661; H -0.177 -1.678 2.046; C 1.150 1.745 -0.020; C 0.068 1.900 0.867; H 2.156 1.614 0.362; H 1.102 2.193 -1.009; H -0.805 2.467 0.556; H 0.234 1.890 1.939"}}, {"species": "Ir(C2H4)2", "name": "bis(ethylene)iridium", "formula": "C4H8Ir", "spin": "doublet", "⟨S²⟩_in_ωB97M-V": 0.757, "starts_relaxed": {"by the learned potential": 32, "by DFT, until clearly higher": 2}, "in_PBE0-D3(BJ)": {"bonds_to_the_centre": [{"ligand": "C2H4", "count": 2, "binds": "by 2 of its 2 possible donor atoms", "distances_Å": {"Ir–C": [2.107, 2.108]}, "sum_of_those_bonds'_orders": 1.17, "ligand's_intrinsic_charge_e": -0.2}], "angles_degrees": {"C2H4–Ir–C2H4": [180]}, "centre's_charge_e": {"intrinsic": 0.39, "Bader": 0.28}, "centre's_intrinsic_spin_population": 1.07, "dipole_moment_D": 0.01, "highest_filled_level_eV": -5.71, "orbital_gap_eV": 3.22, "zero_point_energy_kJ_per_mol": 280.6, "entropy_at_298_K_J_per_mol_K": 338, "strongest_harmonic_infrared_bands_[cm⁻¹,km/mol]": [[430, 32], [969, 14], [1255, 56], [1441, 12], [1532, 20]], "atoms_Å": "Ir 0.000 0.000 0.000; C -0.704 1.294 1.506; C 0.026 0.254 2.092; H -1.790 1.285 1.516; H -0.265 2.279 1.379; H -0.479 -0.583 2.565; H 1.046 0.413 2.430; C -0.250 -1.159 -1.742; C 0.920 -0.398 -1.855; H -0.205 -2.213 -1.486; H -1.159 -0.859 -2.254; H 0.939 0.506 -2.455; H 1.894 -0.849 -1.690"}}, {"species": "thd", "name": "the neutral radical of the 2,2,6,6-tetramethyl-3,5-heptanedionato ligand", "formula": "C11H19O2", "smiles": "CC(C)(C)C(=O)C=C([O])C(C)(C)C", "spin": "doublet", "⟨S²⟩_in_ωB97M-V": 0.768}], "run_times": ["search over shapes, conformers and spins, with the learned potential OrbMol-v2, 3 runs (13 to 45 atoms): 63 to 961 s each on 4 vCPUs (AMD EPYC).", "PBE0-D3(BJ) relaxations and vibrations, in the DFT code (45 atoms): 888 s on 32 vCPUs (AMD EPYC).", "single points in four functionals, with PBE0's charges and bond orders, in the DFT code (45 atoms): 304 s on 32 vCPUs (AMD EPYC).", "PBE0-D3(BJ) relaxations and vibrations, in the DFT code (13 atoms): 296 s on 8 vCPUs (AMD EPYC).", "single points in four functionals, with PBE0's charges and bond orders, in the DFT code (13 atoms): 236 s on 8 vCPUs (AMD EPYC).", "PBE0-D3(BJ) relaxations and vibrations, in the DFT code (32 atoms): 229 s on 16 vCPUs (AMD EPYC).", "single points in four functionals, with PBE0's charges and bond orders, in the DFT code (32 atoms): 104 s on 16 vCPUs (AMD EPYC).", "PBE0 single points without and with spin–orbit coupling, in the DFT code (45 atoms): 44 s on 16 vCPUs (AMD EPYC).", "PBE0 single points without and with spin–orbit coupling, in the DFT code (13 atoms): 52 s on 4 vCPUs (AMD EPYC).", "PBE0 single points without and with spin–orbit coupling, in the DFT code (32 atoms): 446 s on 8 vCPUs (AMD EPYC).", "PBE0-D3(BJ) single points of the two unrelaxed fragments, in the DFT code (32 atoms): 20 s on 16 vCPUs (AMD EPYC)."]}